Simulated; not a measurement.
{"formula": "NiRhAs4", "space_group": "P2_1/c", "property": "plasma frequency and Fermi velocity", "method": {"name": "r²SCAN", "program": "The DFT code and BoltzTraP2 26.3.1", "known_error": "In our tests on 28 metals, its plasma frequencies missed the measured ones by 13% in the median and were mostly too high, most of all in the magnets Fe and FeSn, at 1.7 and 2.6 times the measured."}, "notes": ["BoltzTraP2 interpolated the bands from 2064 irreducible k-points. The sums over the Fermi surface are at 300 K, without spin–orbit coupling. The plasma frequency is Drude's, unscreened. All electrons are taken to have one mean free path λ, which isn't calculated. Correlations that make electrons heavier are left out."], "values": {"plasma_frequency_eV": 3.22, "rms_fermi_velocity_1e5_m_per_s": 4.19, "resistivity_times_mean_free_path_1e-16_ohm_m2": 21.9, "lowest_plasma_frequency_eV": 2.85, "highest_plasma_frequency_eV": 3.6, "resistivity_times_mean_free_path_along_best_axis_1e-16_ohm_m2": 17.6, "resistivity_times_mean_free_path_along_worst_axis_1e-16_ohm_m2": 27.7}, "structure": {"cell": {"a": 5.87, "b": 5.858, "c": 5.847, "beta": 90.6}, "sites": [["Ni", "2a", 0, 0, 0], ["Rh", "2d", 0.5, 0, 0.5], ["As", "4e", 0.116, 0.1214, 0.6232], ["As", "4e", 0.3752, 0.6162, 0.6136]], "relaxed_in": "r²SCAN", "starting_structure": "a calculated one from the Alexandria database"}, "ground_state": {"method": "r²SCAN", "program": "dft", "energy_above_hull_meV_per_atom": 90, "magnetic_order": "none"}, "notes_on_the_results": {"notes": ["The plasma frequency is 3.60 eV along b, 3.17 at 5° from [101] and 2.85 at 6° from [10−1], with a root mean square of 3.22. On their own k-mesh, these sums have 0.38 states per eV and atom at the Fermi level.", "The resistivity times λ is 17.6 × 10⁻¹⁶ Ω m² along b, 22.6 at 5° from [101] and 27.7 at 5° from [10−1], with a harmonic mean of 21.9."]}, "run_times": {"this_property": ["r²SCAN single point with band energies, 8 runs (12 atoms, 250 k-points): from 11 s (bands at 109 k-points) to 69 s (bands at 1,032 k-points) on 16 vCPUs, summing to 4.4 min.", "BoltzTraP2, band interpolation and Boltzmann transport, 4 runs (12 atoms): from 4 s (5 bands, 109 irreducible k-points) to 20 s (6 bands, 2,064 irreducible k-points) on 4 vCPUs (AMD EPYC), summing to 33 s.", "Together these used 73 vCPU-minutes."]}}